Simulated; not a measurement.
{"formula": "Na2ZnV2O7", "space_group": "P-42_1m", "property": "Seebeck coefficient against doping and temperature", "of": {"carriers": "electrons"}, "method": {"name": "Boltzmann equation at a constant relaxation time, on r²SCAN's bands with spin–orbit coupling", "program": "The DFT code and BoltzTraP2 26.3.1", "known_error": "In our only tests with gaps over 1 eV in r²SCAN, on three oxides and TiCoSb, whose gaps reach 2.2 eV, it fell short of all 14 measured coefficients, typically by a third. Our checks add no k-points between the lines that a note describes, so a value can occasionally be off by several times what they show, above all where many bands cross near an edge, as in a supercell."}, "notes": ["Each mass is that of one parabolic band with as many electrons and the same conductivity or Seebeck coefficient.", "The values without an axis are for grains of all orientations side by side.", "While one sign of carrier conducts, the coefficient depends on how the relaxation time changes with energy, and not on its length. The second set of values has scattering in proportion to the density of states, which in doped crystals missed measurements by more, nearly always falling short, and sometimes had the wrong sign.", "Doping only moves the Fermi level in the static crystal's bands, which is crude at 10²¹ per cm³. Phonon drag and polarons are left out, and whether the crystal can be so doped or so heated isn't calculated.", "The remaining notes are on the crystal's structure and ground state.", "In a chromate or an alkali metal's vanadate, the gap in r²SCAN can be too wide, as four were by 15 to 23% in our tests."], "caution": "Some of these results are doubtful; see the notes after them.", "values": {"net_doping_per_cm3": [1e+18, 1e+19, 1e+20, 1e+21], "seebeck_coefficient_microvolt_per_K": {"300 K": [-816, -617, -418, -216], "600 K": [-832, -633, -434, -232], "900 K": [-847, -649, -450, -249]}, "seebeck_coefficient_with_scattering_by_density_of_states_microvolt_per_K": {"300 K": [-836, -638, -440, -240], "600 K": [-864, -665, -466, -265], "900 K": [-885, -686, -488, -288]}, "seebeck_coefficient_by_axis_microvolt_per_K": {"a": {"300 K": [-813, -614, -415, -212], "600 K": [-830, -632, -433, -230], "900 K": [-848, -650, -451, -250]}, "c": {"300 K": [-824, -625, -427, -225], "600 K": [-835, -636, -437, -234], "900 K": [-845, -646, -448, -246]}}, "conductivity_over_relaxation_time_1e18_per_ohm_m_s": {"300 K": [0.0016, 0.016, 0.16, 1.6], "600 K": [0.0012, 0.012, 0.12, 1.1], "900 K": [0.00091, 0.0091, 0.091, 0.87]}, "conductivity_over_relaxation_time_by_axis_1e18_per_ohm_m_s": {"a": {"300 K": [0.0017, 0.017, 0.17, 1.7], "600 K": [0.0013, 0.012, 0.12, 1.2], "900 K": [0.00096, 0.0096, 0.095, 0.91]}, "c": {"300 K": [0.0014, 0.014, 0.14, 1.3], "600 K": [0.0011, 0.011, 0.11, 1.0], "900 K": [0.00082, 0.0082, 0.081, 0.78]}}, "fermi_level_above_the_conduction_band_bottom_eV": {"300 K": [-0.2, -0.14, -0.08, -0.02], "600 K": [-0.44, -0.32, -0.2, -0.07], "900 K": [-0.68, -0.5, -0.32, -0.13]}, "conductivity_mass_in_electron_masses": {"300 K": [18, 18, 18, 18], "600 K": [24, 24, 24, 25], "900 K": [31, 31, 31, 32]}, "seebeck_mass_in_electron_masses": {"300 K": [12, 12, 12, 11], "600 K": [6.9, 6.9, 6.8, 6.3], "900 K": [5.2, 5.2, 5.1, 4.8]}, "highest_power_factor_over_relaxation_time_1e10_W_per_m_K2_s": {"300 K": 7.3, "600 K": 6.1, "900 K": 5.4}, "doping_at_that_power_factor_per_cm3": {"300 K": 1e+21, "600 K": 1e+21, "900 K": 1e+21}, "seebeck_coefficient_at_that_power_factor_microvolt_per_K": {"300 K": -216, "600 K": -232, "900 K": -249}, "gap_of_these_bands_eV": 3.58}, "structure": {"cell": {"a": 8.248, "c": 5.062}, "sites": [["Na", "4e", 0.1639, 0.6639, 0.4915], ["Zn", "2a", 0, 0, 0], ["V", "4e", 0.3548, 0.8548, 0.0776], ["O", "2c", 0, 0.5, 0.7975], ["O", "4e", 0.3526, 0.8526, 0.7527], ["O", "8f", 0.0954, 0.171, 0.7924]], "relaxed_in": "r²SCAN", "starting_structure": "a calculated one from the Materials Project"}, "ground_state": {"method": "r²SCAN", "program": "dft", "energy_above_hull_meV_per_atom": 12, "magnetic_order": "none"}, "notes_on_the_results": {"notes": ["The electrons are so heavy that they may hop rather than move in bands, which the calculation assumes.", "The bands have a gap of 3.58 eV, against a gap of 3.58 eV without spin–orbit coupling.", "Within 0.3 eV of their bottom, the conduction bands have minima at R (one valley), at R (2 valleys, 0.01 eV higher), at Γ (one valley, 0.20 eV higher), at Z (one valley, 0.21 eV higher) and further off at other points. Valleys with a barrier of under 15 meV between them count as one. Where two bands cross, the interpolation can make the crossing look like a valley.", "The sums count the calculated bands' states within 1.2 eV of the band edges, with BoltzTraP2's limit on the Fermi function's argument (fd._FD_XMAX) set to 60. For the second set, our script finds the mean squared velocity at each energy in bins of 0.005 meV, on up to eight randomly shifted k-meshes.", "BoltzTraP2 interpolated the bands from 160 k-points that symmetry leaves distinct, and misses further points near the edges by about 1 meV. The crystal's lattice planes lie up to 8.2 Å apart, so each k-point near a band edge was put on a line of 16 across the zone, at right angles to those planes. As a check, the sums were repeated with lines of half as many, with other random shifts. That changes the given tables of Seebeck coefficients and conductivities by 5% or less, with a coefficient's size taken as at least 86 μV/K and at most 500.", "The highest power factor is sought among the dopings of 10¹⁷ to 10²¹ per cm³ that give the coefficient the carriers' own sign, and leave the Fermi level within 0.5 eV of the gap. At 300, 600 and 900 K it is still rising at one of those limits."]}, "run_times": {"this_property": ["r²SCAN+SOC single point with band energies, 2 runs (24 atoms, 24 k-points): 27 s (bands at 24 k-points) and 33 s (bands at 33 k-points) on 16 vCPUs (AMD EPYC).", "r²SCAN+SOC single point with band energies (24 atoms, 24 k-points, bands at 129 k-points): 5.5 min on 16 vCPUs (Intel Xeon).", "BoltzTraP2, band interpolation and Boltzmann transport, 2 runs (24 atoms, 44 bands): 48 s (76 irreducible k-points) and 56 s (160 irreducible k-points) on 4 vCPUs (AMD EPYC).", "BoltzTraP2, band interpolation and search for valleys (24 atoms, 44 bands, 37 irreducible k-points): 2 s on 4 vCPUs (Intel Xeon).", "Together these used 1.8 vCPU-hours."]}}